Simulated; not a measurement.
{"formula": "Ag3HfF7", "space_group": "Cm", "property": "electronic permittivity and Born charges", "method": {"name": "HSE06 perturbation theory, with the ions held, on the structure from r²SCAN", "program": "dft", "known_error": "In our tests of HSE06 on 19 crystals without moments, the electronic permittivity was typically 2% from the measured one, and at worst 35% too low."}, "notes": ["The indices and the reflectance, at normal incidence, hold well below the gap and above the vibrations, and the polarisability is by Clausius and Mossotti's relation. A single permittivity is a mean over directions, and the single index and the reflectance follow from the mean electronic permittivity. The principal indices are listed lowest first, and the birefringence is their spread.", "Tensors have x along a and y in the plane of a and b, and a Born tensor is that of the atom at its site's listed position, with a row for each direction of the field. An element's sites are numbered in the structure's order.", "The structure's stability wasn't tested in HSE06.", "The values leave out spin–orbit coupling.", "The remaining notes are on the crystal's structure and ground state.", "r²SCAN puts Cu's and Ag's filled d levels too high, so such a compound's gap is typically 1 to 2 eV too narrow, and can close."], "caution": "The crystal's structure or ground state is in some doubt; see the notes after the results.", "structure": {"cell": {"a": 7.723, "b": 7.587, "c": 6.26, "beta": 119.99}, "sites": [["Ag", "2a", 0, 0, 0], ["Ag", "4b", 0.0086, 0.2142, 0.6043], ["Hf", "2a", 0.5547, 0, 0.1056], ["F", "2a", 0.3402, 0, 0.2049], ["F", "2a", 0.6288, 0, 0.8291], ["F", "2a", 0.8664, 0, 0.2779], ["F", "4b", 0.1432, 0.2883, 0.3343], ["F", "4b", 0.364, 0.1878, 0.8619]], "relaxed_in": "r²SCAN", "starting_structure": "a calculated one from the Alexandria database"}, "values": {"electronic_permittivity": 2.69, "refractive_index": 1.64, "principal_refractive_indices": [1.625, 1.639, 1.653], "birefringence": 0.028, "reflectance_below_the_gap": 0.059, "electronic_polarisability_Å3_per_formula_unit": 13.6, "electronic_permittivity_tensor": [[2.66, 0, -0.04], [0, 2.69, 0], [-0.04, 0, 2.71]], "born_charges_e": [{"site": "Ag1", "mean": 1.4, "tensor": [[1.64, 0, 0.11], [0, 1.41, 0], [0.06, 0, 1.17]]}, {"site": "Ag2", "mean": 1.39, "tensor": [[1.5, -0.01, 0.1], [0.03, 1.16, 0.22], [0.07, 0.27, 1.5]]}, {"site": "Hf", "mean": 4.62, "tensor": [[4.6, 0, -0.04], [0, 4.63, 0], [0.35, 0, 4.64]]}, {"site": "F1", "mean": -1.22, "tensor": [[-1.9, 0, 0.1], [0, -0.81, 0], [-0.16, 0, -0.96]]}, {"site": "F2", "mean": -1.26, "tensor": [[-1.43, 0, 0.42], [0, -1.14, 0], [0.38, 0, -1.21]]}, {"site": "F3", "mean": -1.24, "tensor": [[-1.53, 0, -0.22], [0, -0.82, 0], [-0.24, 0, -1.37]]}, {"site": "F4", "mean": -1.25, "tensor": [[-0.99, -0.04, -0.02], [-0.17, -1.35, 0.46], [-0.03, 0.51, -1.42]]}, {"site": "F5", "mean": -1.29, "tensor": [[-1.21, 0.06, -0.27], [0.06, -1.44, 0.47], [-0.24, 0.48, -1.22]]}]}, "ground_state": {"method": "r²SCAN", "program": "dft", "energy_above_hull_meV_per_atom": 14, "magnetic_order": "none"}, "notes_on_the_results": {"notes": ["The remaining notes are on the crystal's structure and ground state.", "In a separate calculation of its elastic constants at 0 K, a strain lowered the structure's energy, so it came out mechanically unstable. These values are for it undistorted."]}, "run_times": {"this_property": ["HSE06 single point (11 atoms, 32 k-points): 17 s on 16 vCPUs (AMD EPYC).", "HSE06 DFPT permittivity and Born charges with their ground state (11 atoms, 32 k-points, further k-points of its own for the field's response): 83 s on 16 vCPUs (Intel Xeon).", "Together these used 27 vCPU-minutes."]}}